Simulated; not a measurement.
{"formula": "Sc2Rh5B2As", "space_group": "P4/mbm", "property": "plasma frequency and Fermi velocity", "method": {"name": "r²SCAN", "program": "The DFT code and BoltzTraP2 26.3.1", "known_error": "In our tests on 28 metals, its plasma frequencies missed the measured ones by 13% in the median and were mostly too high, most of all in the magnets Fe and FeSn, at 1.7 and 2.6 times the measured."}, "notes": ["BoltzTraP2 interpolated the bands from 539 irreducible k-points. The sums over the Fermi surface are at 300 K, without spin–orbit coupling. The plasma frequency is Drude's, unscreened. All electrons are taken to have one mean free path λ, which isn't calculated. Correlations that make electrons heavier are left out."], "values": {"plasma_frequency_eV": 3.69, "rms_fermi_velocity_1e5_m_per_s": 5.48, "resistivity_times_mean_free_path_1e-16_ohm_m2": 20.9, "lowest_plasma_frequency_eV": 1.96, "highest_plasma_frequency_eV": 5.77, "resistivity_times_mean_free_path_along_best_axis_1e-16_ohm_m2": 8.82, "resistivity_times_mean_free_path_along_worst_axis_1e-16_ohm_m2": 66.8}, "structure": {"cell": {"a": 9.124, "c": 3.184}, "sites": [["Sc", "4g", 0.174, 0.674, 0], ["Rh", "2c", 0, 0.5, 0.5], ["Rh", "8j", 0.0724, 0.2161, 0.5], ["B", "4g", 0.3764, 0.8764, 0], ["As", "2a", 0, 0, 0]], "relaxed_in": "r²SCAN", "starting_structure": "a calculated one from the Alexandria database"}, "ground_state": {"method": "r²SCAN", "program": "dft", "energy_above_hull_meV_per_atom": 0, "magnetic_order": "none"}, "notes_on_the_results": {"notes": ["The plasma frequency is 1.96 eV in the ab plane and 5.77 along c, with a root mean square of 3.69. On their own k-mesh, these sums have 0.23 states per eV and atom at the Fermi level.", "The resistivity times λ is 66.8 × 10⁻¹⁶ Ω m² in the ab plane and 8.82 along c, with a harmonic mean of 20.9."]}, "run_times": {"this_property": ["r²SCAN single point with band energies, 7 runs (20 atoms, 162 k-points): from 12 s (bands at 45 k-points) to 48 s (bands at 320 k-points) on 16 vCPUs (AMD EPYC), summing to 3.9 min.", "BoltzTraP2, band interpolation and Boltzmann transport, 4 runs (20 atoms, 8 bands): from 3 s (45 irreducible k-points) to 5 s (539 irreducible k-points) on 4 vCPUs (Intel Xeon), summing to 14 s.", "Together these used 64 vCPU-minutes."]}}